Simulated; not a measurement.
{"formula": "Ta2V3Mo3", "space_group": "Immm", "property": "orbital make-up of the electronic states", "method": {"name": "r²SCAN, with Löwdin's projections of the states", "program": "our DFT code", "known_error": "In our tests on 61 crystals, our DFT code and VASP agreed within 0.05 eV on a centre and 1 point on a share nine times in ten, but another choice of orbitals often changes a share by 10 to 60% of itself, and typically moves a centre by 0.1 eV, or by 0.3 for an early metal's d and 0.7 for a metal's p."}, "notes": ["Our DFT code projects the states on free atoms' orbitals, made orthogonal by Löwdin's method, and our own script averages over energy, so counts and shares are approximate.", "A shell's centre is the mean energy of the middle 80% of its filled states, over all its element's atoms, and its marks are the means around their 10% and 90% points. Its count includes its share of the bonds, so a formally empty shell has one too.", "Energies are from the Fermi level, and states are counted down to −17 eV. A shell may have gaps between its marks, so its centre is a mean and needn't be a level. Weight in a distant band can pull a mark far out, and the centre too.", "Densities of states are of both spins, and are converged to about 5%, except beside narrow peaks and in dips. Those at the Fermi level are averaged over about 0.1 eV, so beside a steep edge they take in its tail.", "The rest of the states lies in shells that aren't named, such as most elements' outer s, or in no orbital, as between the atoms. Most metals' empty p shells aren't projected on, so their neighbours' counts and shares take in part of that weight.", "These states are calculated without spin–orbit coupling, which would split Ta 5d."], "structure": {"cell": {"a": 3.13, "b": 4.541, "c": 17.19}, "sites": [["Ta", "4i", 0, 0, 0.2486], ["V", "2a", 0, 0, 0], ["V", "4j", 0.5, 0, 0.3816], ["Mo", "2c", 0.5, 0.5, 0], ["Mo", "4j", 0.5, 0, 0.1191]], "relaxed_in": "r²SCAN", "starting_structure": "a calculated one from the Alexandria database"}, "values": {"filled_shells": {"Ta 5d": {"electrons_per_atom": 4.1, "centre_eV": -1.96, "lower_mark_eV": -3.9, "upper_mark_eV": -0.4}, "V 3d": {"electrons_per_atom": 3.9, "centre_eV": -1.53, "lower_mark_eV": -3.4, "upper_mark_eV": -0.3}, "Mo 4d": {"electrons_per_atom": 5.4, "centre_eV": -2.08, "lower_mark_eV": -3.7, "upper_mark_eV": -0.5}}, "states_at_the_fermi_level_per_eV_per_atom": 0.92, "mean_states_per_eV_per_atom_in_ranges_from_the_fermi_level": {"−1.5 to 0 eV": 1.42, "−0.3 to 0 eV": 1.17, "0 to 0.3 eV": 0.71, "0 to 1.5 eV": 0.59}, "shares_at_the_fermi_level_percent": {"V 3d": 38, "Mo 4d": 26, "Ta 5d": 21, "the rest": 16}, "states_at_the_fermi_level_per_eV_per_atom_of_its_element": {"Ta 5d": 0.76, "V 3d": 0.93, "Mo 4d": 0.63}}, "ground_state": {"method": "r²SCAN", "program": "our DFT code", "energy_above_hull_meV_per_atom": 105, "magnetic_order": "none"}, "notes_on_the_results": {"notes": ["Within 1.5 eV of the Fermi level the density of states, per eV and atom and averaged over about 0.1 eV, is highest (1.67) at −0.55 eV. It stays above half of that from −2.33 to +0.08 eV, which reaches beyond those 1.5 eV. Within 1.5 eV of the Fermi level it is lowest (0.43) at +0.70 eV."]}, "run_times": {"this_property": ["Our DFT code, r²SCAN single point with density of states (8 atoms, 12×12×12 k-mesh, 21×21×21 k-mesh for the density of states): 74 s on 16 vCPUs (Intel Xeon)."]}}